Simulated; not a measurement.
{"material": "amorphous Ge₄₄S₅₆", "nominal_atomic_percent": {"Ge": 44.0, "S": 56.0}, "how_its_cells_were_made": "A learned potential (a NEP) cooled 6 melts of about 100 atoms (starting temperature 1200 K) at 0.7 K/ps, under 0.3 GPa, and another, PET-MAD, annealed them. VASP, in r²SCAN+rVV10 without spin, then relaxed each glass's atoms and volume at 0 K. The melts were cooled under a load, which was chosen to bring six trial glasses near their measured densities. So fast a quench leaves more disorder than a real glass has, and the composition may really crystallise or unmix.", "cell": "Number 2 of 6. One cell's values scatter about the glass's.", "atoms_in_the_cell": {"Ge": 44, "S": 56}, "structure": {"method": "A learned potential's quench, last relaxed in r²SCAN+rVV10 by our DFT code.", "cubic_cell_side_angstrom": 13.56, "positions_angstrom": {"Ge": [[3.14, 0.31, 6.5], [13.23, 3.24, 9.66], [12.46, 6.81, 3.67], [8.51, 7.85, 11.44], [11.48, 4.12, 5.82], [4.13, 6.75, 2.64], [2.26, 6.48, 11.07], [4.38, 0.78, 2.45], [8.71, 2.31, 6.88], [8.33, 11.1, 10.33], [5.58, 6.01, 11.69], [1.65, 4.5, 8.87], [6.48, 5.96, 9.28], [5.66, 7.15, 5.88], [11.43, 9.75, 10.89], [4.1, 2.46, 7.04], [10.2, 3.37, 8.63], [0.67, 11.15, 10.85], [4.87, 4.41, 13.52], [0.42, 10.86, 2.43], [7.06, 3.72, 8.33], [2.2, 12.44, 8.26], [2.5, 3.38, 0.03], [10.22, 13.48, 1.21], [11.68, 8.82, 4.9], [0.94, 5.32, 4.21], [4.99, 10.94, 10.61], [1.01, 1.91, 2.82], [10.93, 12.3, 4.64], [0.71, 7.52, 0.72], [6.41, 9.22, 3.22], [5.32, 1.06, 0.09], [5.83, 12.43, 12.64], [8.32, 0.17, 4.28], [1.78, 0.19, 4.44], [2.34, 12.96, 12.21], [11.15, 0.02, 11.02], [11.77, 6.52, 8.39], [0.93, 10.42, 5.84], [5.84, 0.74, 4.53], [8.88, 7.07, 4.46], [7.5, 12.04, 0.96], [12.99, 2.75, 13.37], [7.08, 0.38, 9.43]], "S": [[7.45, 6.55, 12.85], [8.92, 2.39, 4.68], [8.34, 7.26, 9.32], [2.5, 4.01, 6.86], [8.11, 0.6, 1.81], [0.5, 0.94, 0.88], [5.2, 2.53, 8.96], [0.45, 6.41, 12.36], [11.5, 0.24, 2.95], [9.64, 11.39, 0.69], [8.19, 8.04, 2.56], [13.31, 9.14, 10.04], [10.09, 10.38, 9.22], [5.61, 5.27, 1.94], [7.49, 9.78, 11.92], [10.62, 8.06, 12.1], [3.03, 4.4, 10.68], [6.56, 2.9, 13.44], [11.41, 10.39, 3.32], [3.51, 1.58, 12.44], [12.15, 11.57, 12.09], [12.04, 2.11, 8.13], [2.91, 12.64, 2.83], [0.22, 1.85, 11.3], [6.61, 11.41, 2.94], [12.21, 7.3, 1.48], [1.39, 6.71, 9.0], [1.29, 9.6, 0.55], [0.12, 12.5, 5.35], [8.45, 3.07, 10.08], [10.46, 5.59, 3.81], [3.78, 6.54, 4.85], [9.95, 5.24, 7.37], [2.56, 10.37, 7.38], [3.85, 11.62, 13.41], [8.21, 0.22, 7.38], [6.16, 9.27, 5.44], [11.61, 4.69, 10.21], [3.96, 7.69, 11.83], [7.3, 5.75, 5.33], [4.97, 7.09, 8.01], [0.17, 12.63, 9.04], [12.67, 9.55, 6.76], [2.09, 6.08, 1.89], [4.6, 8.82, 1.99], [3.11, 2.77, 2.42], [9.7, 8.5, 5.93], [10.79, 1.27, 13.07], [8.74, 13.07, 11.28], [1.45, 9.39, 3.97], [13.21, 3.61, 3.19], [6.67, 11.43, 8.9], [13.13, 5.57, 6.67], [4.96, 12.74, 5.92], [3.66, 12.89, 9.96], [5.46, 2.85, 5.34]]}}, "density": {"method": "The volume that VASP's r²SCAN+rVV10 gave after the learned potential's quench.", "known_error": "It was about 4% under the measured density in 32 chalcogenide glasses and films.", "g_per_cm3": 3.32}, "thermal_conductivity": {"method": "Calculated by the harmonic theory of Allen and Feldman, in r²SCAN+rVV10 without spin, by our plane-wave PAW DFT code. That relaxed the cell's atoms again at its volume, to 0.003 eV/Å, and found its force constants by perturbation theory, at 300 eV and Γ. They were interpolated to 4×4×4 wavevectors, with the long-ranged forces of the Born charges. A mode's diffusivity sums its couplings to the others by the heat flux, and we gave that sum's delta function a Gaussian's standard deviation of 0.57 meV, which is four spacings of the lower half of the modes. The modes have Bose–Einstein statistics, and the structure is frozen at every temperature. Anharmonicity, the long free paths of sound waves, any electrons' heat and a film's interfaces are left out.", "known_error": "It usually reads low, and it failed its check on changes. For about 35 chalcogenide glasses and films at room temperature, it gave a median of about 0.75 of the measured value, and 0.6 to 1.15 for eight in ten. Most bulk selenides read about 0.7, as did Ge₂Sb₂Te₅, the best-measured film, while one laboratory's films and two Te-rich glasses mostly read high. It followed the changes among bulk Ge–Ga–Se glasses, but among like tellurides it did worse than assuming none. Other temperatures are unchecked, and many such glasses soften or crystallise below 600 K.", "at_300_k_w_per_m_k": 0.258, "along_x_y_and_z_at_300_k_w_per_m_k": [0.296, 0.225, 0.254], "by_temperature_w_per_m_k": {"100 K": 0.207, "150 K": 0.233, "200 K": 0.246, "250 K": 0.254, "300 K": 0.258, "400 K": 0.263, "500 K": 0.265, "600 K": 0.267}}, "dielectric_response": {"method": "Perturbation theory in r²SCAN+rVV10 by our DFT code, on one shifted k-point, with the ions' part from the harmonic modes at Γ. One soft mode can dominate that part in a cell.", "known_error": "These weren't checked against measurements, and defect levels in a quenched cell's gap can inflate them. In 99 chalcogenide cells the electronic constant was a median 6% above that of a method in VASP, and the static one 9%.", "electronic_dielectric_constant": 7.0, "static_dielectric_constant": 13.7, "mean_born_charges_e": {"Ge": 2.28, "S": -1.79}}, "run_times": ["r²SCAN+rVV10 relaxation, perturbation theory with a field and Allen–Feldman sums in our DFT code (100 atoms): 555 s on 16 vCPUs (AMD EPYC)."]}